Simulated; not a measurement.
{"property": "adsorption energy", "adsorbate": "F", "adsorbate_name": "fluorine atom", "adsorbate_formula": "F", "surface": "bare Ni(100)", "series": ["Adsorption of single atoms on bare Ni(100), changing the element", "Adsorption of the radicals CH3, NH2, OH and F on bare Ni(100), changing the element"], "definition": "The energy of the slab with one adsorbate, less those of the relaxed clean slab and the free adsorbate, so that a negative one means binding. It has no zero-point, thermal or spin–orbit term.", "method": "Plane-wave PAW DFT, with a dipole correction and Gaussian smearing of 0.2 eV, extrapolated to none. r²SCAN+rVV10 relaxed the slabs at a cutoff of 570 eV with a shifted 2×2 mesh, and their energies are single points with a Γ-centred 3×3 mesh. rev-vdW-DF2, vdW-DF2 and RPBE each relaxed the lowest structure and its references again, with no search of its own (so a looser form may be lower in it) and with the slab scaled to its own lattice, at 510 eV (570 for vdW-DF2). The free adsorbate is in a box, at Γ with 0.01 eV of smearing. The DFT code's cutoffs are the middle of a smooth edge, and its single points have its search for lower electronic states. Its runs with the adsorbate are spin-polarised, with a free moment.", "slab": "The slab was cut from the bulk crystal, with 4 atomic layers. The lowest 2 are held at the bulk's places. Its cell has 64 Ni, and one adsorbate on one side, which is 1.04 per nm².", "search": "The learned potential PET-MAD with D3 and another learned potential proposed poses from 128 starts and 8 further moves. DFT took a few steps in 4 trials, and went on to relax 3. The search didn't look for reactions with the surface or for sites beneath it, which may lie lower. Starts were put in contact, so a barrier may lie between the gas and a structure here.", "known_errors": "Against 21 measured energies of atoms, CH₃, CO and NO on late transition metals, most at a higher coverage than ours, r²SCAN+rVV10 failed our check. It missed them by 0.55 eV on average (23% of their mean), always binding too strongly, and changes between like cases by 0.14 eV (38%). The other methods' errors in the energies were 20% in rev-vdW-DF2, 8% in vdW-DF2 and 8% in RPBE. For CO and NO alone r²SCAN+rVV10's error was 51%, and it put CO on another site on 4 of 5 metals where it is measured on top. None of those adsorbates had F. Against the RPA on its own structures, on Cu, Ru, Mo and TiN, r²SCAN+rVV10 bound molecules more strongly by 0.42 eV on average (44%, in 38 cases), and atoms and radicals by 0.45 eV (12%, in 17). rev-vdW-DF2 did so by 21% and 13%. In 70 random cases, two searches that were at least as thorough as this one differed by over 0.05 eV in five (by up to 1.2 eV, or about 50%), and in a sixth only one of them found a minimum with the molecule whole. So a lower structure is missed in a few per cent or more. In 25 cases, 1.3 to 2 times the area moved the energy by 0.02 eV on average (1%), and 0.19 at most. On ten metallic faces two more held layers moved CO's and O's energies by 0.06 eV on average (2%), and by 0.13 at most.", "adsorption_energy_eV": {"r²SCAN+rVV10": -4.57, "rev-vdW-DF2": -4.19, "vdW-DF2": -4.18, "RPBE": -3.73}, "the_same_from_half_of_F2_eV": {"r²SCAN+rVV10": -3.71, "rev-vdW-DF2": -3.01, "vdW-DF2": -3.27, "RPBE": -2.75}, "in_r²SCAN+rVV10": {"geometry": {"about": "A bond here is a distance within 0.4 Å of the sum of two covalent radii, or 0.3 Å with H.", "binding": "It is bonded to 4 Ni of the surface.", "bonds_to_the_surface": {"adsorbate F to surface Ni": {"ang": [2.14, 2.14, 2.15, 2.15], "bond_index_ICOBI": [0.12, 0.11, 0.11, 0.11]}}, "height_of_its_lowest_F_over_the_outermost_Ni_ang": 1.26, "largest_move_in_the_slab_but_for_H_ang": {"Ni": 0.08}, "shortest_distance_to_its_periodic_images_ang": 9.8}, "parts_of_the_energy_eV": {"straining_the_slab": 0.09, "joining_the_two_in_those_shapes": -4.66}, "rVV10's_term_within_the_whole_eV": -0.08, "bader_charges_e": {"net_on_the_adsorbate's_atoms": -0.72, "at_its_closest_bonds_before_and_after": {"surface Ni": [-0.01, 0.2]}}, "work_function_clean_and_covered_eV": [5.03, 5.08], "d_band_centre_of_the_clean_site_from_the_fermi_level_eV": {"Ni": -1.71}, "moments_muB": {"free_adsorbate": 1.0, "clean_slab": 48.78, "slab_with_the_adsorbate": 49.31, "of_which_on_the_adsorbate_by_hirshfeld": 0.09, "sum_of_the_slab's_atoms'_sizes_clean_and_covered": [48.8, 49.2]}, "vibrations": {"about": "Harmonic and unscaled. The slab is fixed but for atoms bonded to the adsorbate (unless 6.5 or more times as heavy as their partner), so some modes are partly the slab's. The zero-point change is with all of it fixed. The adsorbed list has only modes with over 12% of their kinetic energy on the adsorbate. Modes against the surface are rough, and those under 100 cm⁻¹ aren't listed.", "adsorbed_per_cm": [336], "change_of_zero_point_energy_on_adsorption_eV": 0.03}, "other_relaxed_structures": [{"binding": "It is bonded to 2 Ni of the surface.", "closest_bonds": ["adsorbate F to surface Ni, 1.92 Å", "adsorbate F to surface Ni, 1.92 Å"], "energy_from_the_same_zero_eV": -4.56}], "structure": {"about": "In Å, from the slab's nearest atom, with z along the outward normal.", "cell_ang": [[9.801, 0.0, 0.0], [0.0, 9.801, 0.0], [0.0, 0.0, 22.0]], "adsorbate": ["F -1.25 -1.24 1.21"], "nearest_atoms_of_the_slab": ["Ni 0.00 0.00 0.00", "Ni -2.51 0.00 0.00", "Ni 0.00 -2.51 0.00", "Ni -2.51 -2.51 0.00", "Ni -1.25 -1.25 -1.76", "Ni -1.25 1.19 -1.74", "Ni 1.19 -1.25 -1.74", "Ni -3.70 -1.25 -1.74", "Ni -1.25 -3.70 -1.74", "Ni -0.04 2.43 -0.08"]}}, "as_the_other_functionals_relaxed_it": {"rev-vdW-DF2": {"lattice_longer_by_percent": 0.9, "bond_from_its_F_to_Ni_ang": 2.17}, "vdW-DF2": {"lattice_longer_by_percent": 4.4, "binding": "It is bonded to 2 Ni of the surface.", "bond_from_its_F_to_Ni_ang": 1.98}, "RPBE": {"lattice_longer_by_percent": 2.5, "binding": "It is near enough to the surface's Ni for a long or partial bond.", "distance_from_its_F_to_Ni_ang": 2.23}}, "orbital_levels_from_the_vacuum_eV": {"about": "An empty level within 1.2 eV of the vacuum is left out.", "r²SCAN+rVV10": {"free_adsorbate": {"highest_filled": -10.74, "lowest_empty": -8.07}}}, "runs_below": "They are those on the slab with its adsorbate, and any that ran out of memory. The references' had like inputs, and are left out with their warnings. The first steps were stopped after six on purpose, which the DFT code can call a failure.", "run_times": ["relaxations with a learned potential, and not DFT (65 atoms): 4 s on one shared H100.", "search for poses with the learned potential PET-MAD-S 1.6.0 and D3 (65 atoms): 396 s on 16 vCPUs (AMD EPYC).", "r²SCAN+rVV10 first steps from several poses in the DFT code (65 atoms): 4,089 s on 8 vCPUs (AMD EPYC).", "r²SCAN+rVV10 relaxation (65 atoms): 748 s on 8 vCPUs (AMD EPYC).", "run in the DFT code that needed more memory: 2,228 s on 8 vCPUs (AMD EPYC).", "r²SCAN+rVV10 forces at displaced structures, for vibrations, in the DFT code (65 atoms): 7,085 s on 16 vCPUs (AMD EPYC).", "r²SCAN+rVV10 single point, 2 runs (65 atoms): 957 to 2,404 s each on 16 vCPUs (AMD EPYC, Intel Xeon).", "rev-vdW-DF2 relaxation (65 atoms): 110 s on 8 vCPUs (AMD EPYC).", "rev-vdW-DF2 single point (65 atoms): 139 s on 16 vCPUs (AMD EPYC).", "vdW-DF2 relaxation (65 atoms): 489 s on 8 vCPUs (Intel Xeon).", "vdW-DF2 single point (65 atoms): 187 s on 16 vCPUs (AMD EPYC).", "RPBE relaxation (65 atoms): 87 s on 8 vCPUs (AMD EPYC).", "RPBE single point (65 atoms): 134 s on 16 vCPUs (AMD EPYC)."]}